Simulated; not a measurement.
{"formula": "Tl6SeI4", "space_group": "P4/mnc", "property": "relaxed structure and ground state", "method": {"name": "optB86b-vdW", "program": "VASP 6.6.1", "in_general": "The crystal is relaxed with density functional theory in VASP, a plane-wave PAW code, using optB86b-vdW, a nonlocal van der Waals functional, with spin. DFT starts from a learned potential's guess (PET-MAD or PET-OMat) where that lies near the starting structure, and from the starting structure too where the guess goes far. A few collinear magnetic orders are tried wherever a moment survives, and the relaxation keeps the starting symmetry unless such an order lowers it. All this is at 0 K, for perfectly ordered crystals, without zero-point energy, spin–orbit coupling or a Hubbard U. VASP gives the energies, forces and stresses, and our own optimiser moves the atoms and the cell, with the stress corrected for the finite cutoff.", "caveats": ["Spin–orbit coupling, which is left out, may narrow this gap. In our tests on 202 insulators with thallium, pooled over methods from PBE and r²SCAN to hybrids and G₀W₀, it took 0.15 eV off the gap in the median, and up to 1.0."]}, "structure": {"cell": {"a": 9.162, "c": 9.705}, "sites": [["Tl", "4e", 0, 0, 0.307], ["Tl", "8h", 0.1118, 0.3177, 0], ["Se", "2a", 0, 0, 0], ["I", "8g", 0.1625, 0.6625, 0.25]], "relaxed_in": "optB86b-vdW", "starting_structure": "a measured one from the Crystallography Open Database", "before_relaxation": {"space_group": "P4/mnc", "cell": {"a": 9.178, "c": 9.675}, "sites": [["Tl", "4e", 0, 0, 0.3054], ["Tl", "8h", 0.1095, 0.317, 0], ["Se", "2a", 0, 0, 0], ["I", "8g", 0.163, 0.663, 0.25]]}}, "values": {"volume_Å3_per_atom": 37.03, "density_g_per_cm3": 7.39, "formation_energy_eV_per_atom": -0.573, "band_gap_eV": 1.41, "least_direct_gap_eV": 1.41, "magnetic_order": "none"}, "measured": ["Measured at an unlisted temperature: a = 9.178 Å and c = 9.675 Å (Johnsen et al., Journal of the American Chemical Society, 2011; COD 4106340). The relaxed volume is the same. In the measured cell, the relaxed fractional coordinates put every atom within 0.03 Å of its measured place."], "notes_on_the_results": {"notes": ["Relaxed Tl₆SeI₄: space group P4/mnc, 22 atoms in the primitive cell, 37.03 Å³ per atom, 7.39 g/cm³", "Neighbours: Tl1 has 1 Se at 2.98 Å, 4 I at 3.48 Å and 1 Tl at 3.75 Å. Tl2 has 1 Se at 3.09 Å, 6 I (2 at 3.49, 2 at 3.50 and 2 at 4.01 Å) and 1 Tl at 3.92 Å. Se has 6 Tl (2 at 2.98 and 4 at 3.09 Å). I has 8 Tl (6 at 3.48 to 3.50 and 2 at 4.01 Å).", "Formation energy: −0.573 eV per atom, from hcp Tl (space group P6_3/mmc), trigonal Se (space group P3_121) and solid I₂ (space group Cmce).", "Magnetism: no moments survive from a start with parallel spins.", "Band gap (optB86b-vdW): 1.41 eV, direct, at Γ. Spin–orbit coupling, which is left out, may narrow this gap. In our tests on 202 insulators with thallium, pooled over methods from PBE and r²SCAN to hybrids and G₀W₀, it took 0.15 eV off the gap in the median, and up to 1.0."]}, "run_times": {"this_calculation": ["VASP, optB86b-vdW single point (22 atoms, 8 k-points, spin-polarised, light settings): 96 s on 32 vCPUs (AMD EPYC).", "The learned potential PET-OMat, finite-difference Hessian to precondition DFT's relaxation, 2 runs (22 atoms): 10 to 13 s each on 4 vCPUs (AMD EPYC).", "VASP, optB86b-vdW relaxation, 2 runs (22 atoms): 9.0 min (8 k-points, 7 steps) and 9.7 min (36 k-points, 3 steps) on 32 vCPUs (AMD EPYC).", "VASP, optB86b-vdW single point with band energies (22 atoms, 3×3×3 k-mesh, bands at 57 k-points): 11 min on 32 vCPUs (AMD EPYC).", "Together these used 16 vCPU-hours."]}}